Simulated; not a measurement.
{"series": "A free film of antipolar orthorhombic (Pbca) Hf0.5Zr0.5O2 with (100) faces, 6 layers of cations thick, at its crystal's own lattice, with n × (H2O taken up) on each face of the cell", "what_changes": "the number n", "about": "These values are gathered from the members' own records, and the series may have further members that aren't given here. A pair of members is compared in the methods that have both. The methods disagree on it if two put it in opposite orders, each by more than any stated margin, and it's otherwise too close to tell if one is within that margin. Signs are counted likewise. A percentage is null where the mean size is within the margin. Agreement between methods doesn't show that they're right.", "quantities": [{"quantity": "the mean surface energy of its two faces, against free H2O at 0 K, in J/m²", "methods_and_checks": ["Single points, in VASP unless another code is named, on r²SCAN+rVV10 structures that the learned potential PET-MAD searched, at 0 K with static nuclei. One-shot HSE06 is HSE06's energy and levels on r²SCAN+rVV10's orbitals, without self-consistency. r²SCAN+rVV10's adsorption energies of water, with no vibrations, against 10 heats measured on oxides' powders: 39% off on average (our mark is 25%), and 10 are too large in size; the changes between them are 59% off (mark 50%), and 26 of 33 go the right way. This missed our marks. r²SCAN+rVV10's adsorption energies of water and ammonia, with no vibrations, against 6 from thermal desorption off single faces of TiO2 and MgO: 24% off on average (our mark is 25%), and 5 are too large in size; the changes between them are 40% off (mark 50%), and 6 of 6 go the right way. This met our marks. r²SCAN+rVV10's surface energies with water, against 7 measured on powders: 62% off on average (our mark is 25%), and 0 are too large in size; the changes between them are 92% off (mark 50%), and 13 of 17 go the right way. This missed our marks. A search with twice the effort, from another seed, found a lower form, by over 0.02 J/m², in 3 of 34 films with an ending or moved ions that keep their phase. The largest gain was 0.09 J/m², or 8% of their mean surface energy. The records give the forms so found, but a film with no such start may have missed as much."], "members": [{"member": "n = 1", "note": "The bare film that its change counts from is only metastable, 0.36 J/m² over one that has left the phase, in r²SCAN+rVV10.", "r²SCAN+rVV10": 1.006, "r²SCAN": 0.844, "PBEsol": 0.728, "LDA": 0.706, "one-shot HSE06": 0.802, "HSE06": 0.796}, {"member": "n = 2", "note": "The bare film that its change counts from is only metastable, 0.36 J/m² over one that has left the phase, in r²SCAN+rVV10.", "r²SCAN+rVV10": -0.09, "r²SCAN": -0.139, "PBEsol": -0.152, "LDA": -0.438, "one-shot HSE06": -0.034, "HSE06": -0.039}, {"member": "n = 3", "note": "The bare film that its change counts from is only metastable, 0.36 J/m² over one that has left the phase, in r²SCAN+rVV10. Some of its molecules are on no cation, and its levels depend on how those are turned, so they aren't compared.", "r²SCAN+rVV10": -0.508, "r²SCAN": -0.487, "PBEsol": -0.55, "LDA": -1.02, "one-shot HSE06": -0.305, "HSE06": -0.315}, {"member": "n = 4", "note": "The bare film that its change counts from is only metastable, 0.36 J/m² over one that has left the phase, in r²SCAN+rVV10. Some of its molecules are on no cation, and its levels depend on how those are turned, so they aren't compared.", "r²SCAN+rVV10": -0.998, "r²SCAN": -0.901, "PBEsol": -1.056, "LDA": -1.79, "one-shot HSE06": -0.632, "HSE06": -0.646}], "agreement": {"margin": 0.02, "all methods": {"on_each_member's_sign": {"agree": 4, "disagree": 0}, "on_each_pair's_order": {"agree": 6, "disagree": 0}}, "r²SCAN against r²SCAN+rVV10": {"on_each_member's_sign": {"agree": 4, "disagree": 0}, "on_each_pair's_order": {"agree": 6, "disagree": 0}, "mean_difference": -0.0233, "mean_absolute_difference_as_percent_of_the_mean_size": 12.6, "mean_absolute_difference_in_changes_between_members_as_percent_of_their_mean_size": 13.2}, "PBEsol against r²SCAN+rVV10": {"on_each_member's_sign": {"agree": 4, "disagree": 0}, "on_each_pair's_order": {"agree": 6, "disagree": 0}, "mean_difference": -0.11, "mean_absolute_difference_as_percent_of_the_mean_size": 16.9, "mean_absolute_difference_in_changes_between_members_as_percent_of_their_mean_size": 11.1}, "LDA against r²SCAN+rVV10": {"on_each_member's_sign": {"agree": 4, "disagree": 0}, "on_each_pair's_order": {"agree": 6, "disagree": 0}, "mean_difference": -0.488, "mean_absolute_difference_as_percent_of_the_mean_size": 75.0, "mean_absolute_difference_in_changes_between_members_as_percent_of_their_mean_size": 25.5}, "one-shot HSE06 against r²SCAN+rVV10": {"on_each_member's_sign": {"agree": 4, "disagree": 0}, "on_each_pair's_order": {"agree": 6, "disagree": 0}, "mean_difference": 0.105, "mean_absolute_difference_as_percent_of_the_mean_size": 31.9, "mean_absolute_difference_in_changes_between_members_as_percent_of_their_mean_size": 28.9}, "HSE06 against r²SCAN+rVV10": {"on_each_member's_sign": {"agree": 4, "disagree": 0}, "on_each_pair's_order": {"agree": 6, "disagree": 0}, "mean_difference": 0.0965, "mean_absolute_difference_as_percent_of_the_mean_size": 31.0, "mean_absolute_difference_in_changes_between_members_as_percent_of_their_mean_size": 28.4}}}, {"quantity": "the film's energy over the compound's usual crystal, against free H2O at 0 K, in meV per cation", "methods_and_checks": ["Single points, in VASP unless another code is named, on r²SCAN+rVV10 structures that the learned potential PET-MAD searched, at 0 K with static nuclei. One-shot HSE06 is HSE06's energy and levels on r²SCAN+rVV10's orbitals, without self-consistency. r²SCAN+rVV10's adsorption energies of water, with no vibrations, against 10 heats measured on oxides' powders: 39% off on average (our mark is 25%), and 10 are too large in size; the changes between them are 59% off (mark 50%), and 26 of 33 go the right way. This missed our marks. r²SCAN+rVV10's adsorption energies of water and ammonia, with no vibrations, against 6 from thermal desorption off single faces of TiO2 and MgO: 24% off on average (our mark is 25%), and 5 are too large in size; the changes between them are 40% off (mark 50%), and 6 of 6 go the right way. This met our marks. r²SCAN+rVV10's surface energies with water, against 7 measured on powders: 62% off on average (our mark is 25%), and 0 are too large in size; the changes between them are 92% off (mark 50%), and 13 of 17 go the right way. This missed our marks. A search with twice the effort, from another seed, found a lower form, by over 0.02 J/m², in 3 of 34 films with an ending or moved ions that keep their phase. The largest gain was 0.09 J/m², or 8% of their mean surface energy. The records give the forms so found, but a film with no such start may have missed as much."], "members": [{"member": "n = 1", "note": "The bare film that its change counts from is only metastable, 0.36 J/m² over one that has left the phase, in r²SCAN+rVV10.", "r²SCAN+rVV10": 299.0, "r²SCAN": 273.8, "PBEsol": 241.8, "LDA": 221.6, "one-shot HSE06": 275.9, "HSE06": 275.2}, {"member": "n = 2", "note": "The bare film that its change counts from is only metastable, 0.36 J/m² over one that has left the phase, in r²SCAN+rVV10.", "r²SCAN+rVV10": -3.3, "r²SCAN": 2.5, "PBEsol": -1.1, "LDA": -94.0, "one-shot HSE06": 45.5, "HSE06": 44.8}, {"member": "n = 3", "note": "The bare film that its change counts from is only metastable, 0.36 J/m² over one that has left the phase, in r²SCAN+rVV10. Some of its molecules are on no cation, and its levels depend on how those are turned, so they aren't compared.", "r²SCAN+rVV10": -118.6, "r²SCAN": -93.4, "PBEsol": -110.8, "LDA": -254.6, "one-shot HSE06": -29.5, "HSE06": -31.4}, {"member": "n = 4", "note": "The bare film that its change counts from is only metastable, 0.36 J/m² over one that has left the phase, in r²SCAN+rVV10. Some of its molecules are on no cation, and its levels depend on how those are turned, so they aren't compared.", "r²SCAN+rVV10": -253.7, "r²SCAN": -207.7, "PBEsol": -250.4, "LDA": -467.1, "one-shot HSE06": -119.6, "HSE06": -122.8}], "agreement": {"margin": 3.0, "all methods": {"on_each_member's_sign": {"agree": 3, "disagree": 1}, "on_each_pair's_order": {"agree": 6, "disagree": 0}}, "r²SCAN against r²SCAN+rVV10": {"on_each_member's_sign": {"agree": 3, "disagree": 0, "too_close_to_tell": 1}, "on_each_pair's_order": {"agree": 6, "disagree": 0}, "mean_difference": 12.9, "mean_absolute_difference_as_percent_of_the_mean_size": 15.1, "mean_absolute_difference_in_changes_between_members_as_percent_of_their_mean_size": 13.1}, "PBEsol against r²SCAN+rVV10": {"on_each_member's_sign": {"agree": 3, "disagree": 0, "too_close_to_tell": 1}, "on_each_pair's_order": {"agree": 6, "disagree": 0}, "mean_difference": -11.0, "mean_absolute_difference_as_percent_of_the_mean_size": 10.5, "mean_absolute_difference_in_changes_between_members_as_percent_of_their_mean_size": 11.1}, "LDA against r²SCAN+rVV10": {"on_each_member's_sign": {"agree": 4, "disagree": 0}, "on_each_pair's_order": {"agree": 6, "disagree": 0}, "mean_difference": -129.0, "mean_absolute_difference_as_percent_of_the_mean_size": 76.7, "mean_absolute_difference_in_changes_between_members_as_percent_of_their_mean_size": 25.6}, "one-shot HSE06 against r²SCAN+rVV10": {"on_each_member's_sign": {"agree": 3, "disagree": 1}, "on_each_pair's_order": {"agree": 6, "disagree": 0}, "mean_difference": 62.2, "mean_absolute_difference_as_percent_of_the_mean_size": 43.7, "mean_absolute_difference_in_changes_between_members_as_percent_of_their_mean_size": 28.9}, "HSE06 against r²SCAN+rVV10": {"on_each_member's_sign": {"agree": 3, "disagree": 1}, "on_each_pair's_order": {"agree": 6, "disagree": 0}, "mean_difference": 60.6, "mean_absolute_difference_as_percent_of_the_mean_size": 43.0, "mean_absolute_difference_in_changes_between_members_as_percent_of_their_mean_size": 28.4}}}, {"quantity": "the film's gap, in eV", "methods_and_checks": ["Single points, in VASP unless another code is named, on r²SCAN+rVV10 structures that the learned potential PET-MAD searched, at 0 K with static nuclei. One-shot HSE06 is HSE06's energy and levels on r²SCAN+rVV10's orbitals, without self-consistency. The crystals' ionisation energies in HSE06, one-shot or self-consistent, against 9 from photoemission on oxides and GaN: 7% off on average (our mark is 10%), and 3 are too large in size; the changes between them are 71% off (mark 50%), and 24 of 27 go the right way. This missed our marks. A search with twice the effort, from another seed, found a lower form, by over 0.02 J/m², in 3 of 34 films with an ending or moved ions that keep their phase. The largest gain was 0.09 J/m², or 8% of their mean surface energy. The records give the forms so found, but a film with no such start may have missed as much. With hydrogen on the faces, the levels depend on which of several nearly tied arrangements is lowest. In 33 of our first 94 watered films with several forms, those within 0.1 eV of each other differed by over 0.5 eV in the vacuum's step, and by up to 1.9 eV, or 30% of an ionisation energy. One-shot gaps are wider than self-consistent ones by 10% in TiO2, 32% in CeO2, and within 5% of them in our other compounds that had both."], "members": [{"member": "n = 1", "note": "The bare film that its change counts from is only metastable, 0.36 J/m² over one that has left the phase, in r²SCAN+rVV10.", "r²SCAN+rVV10": 4.44, "one-shot HSE06": 5.7, "HSE06": 5.59}, {"member": "n = 2", "note": "The bare film that its change counts from is only metastable, 0.36 J/m² over one that has left the phase, in r²SCAN+rVV10.", "r²SCAN+rVV10": 4.48, "one-shot HSE06": 5.81, "HSE06": 5.67}, {"member": "n = 3", "note": "The bare film that its change counts from is only metastable, 0.36 J/m² over one that has left the phase, in r²SCAN+rVV10. Some of its molecules are on no cation, and its levels depend on how those are turned, so they aren't compared."}, {"member": "n = 4", "note": "The bare film that its change counts from is only metastable, 0.36 J/m² over one that has left the phase, in r²SCAN+rVV10. Some of its molecules are on no cation, and its levels depend on how those are turned, so they aren't compared."}], "agreement": {"margin": 0.05, "all methods": {"on_each_member's_sign": {"agree": 2, "disagree": 0}, "on_each_pair's_order": {"agree": 0, "disagree": 0, "too_close_to_tell": 1}}, "one-shot HSE06 against r²SCAN+rVV10": {"on_each_member's_sign": {"agree": 2, "disagree": 0}, "on_each_pair's_order": {"agree": 0, "disagree": 0, "too_close_to_tell": 1}, "mean_difference": 1.29, "mean_absolute_difference_as_percent_of_the_mean_size": 29.0, "mean_absolute_difference_in_changes_between_members_as_percent_of_their_mean_size": null}, "HSE06 against r²SCAN+rVV10": {"on_each_member's_sign": {"agree": 2, "disagree": 0}, "on_each_pair's_order": {"agree": 0, "disagree": 0, "too_close_to_tell": 1}, "mean_difference": 1.17, "mean_absolute_difference_as_percent_of_the_mean_size": 26.2, "mean_absolute_difference_in_changes_between_members_as_percent_of_their_mean_size": null}}}, {"quantity": "the crystal's ionisation energy through the film's faces, as their mean, in eV", "methods_and_checks": ["Single points, in VASP unless another code is named, on r²SCAN+rVV10 structures that the learned potential PET-MAD searched, at 0 K with static nuclei. One-shot HSE06 is HSE06's energy and levels on r²SCAN+rVV10's orbitals, without self-consistency. The crystals' ionisation energies in HSE06, one-shot or self-consistent, against 9 from photoemission on oxides and GaN: 7% off on average (our mark is 10%), and 3 are too large in size; the changes between them are 71% off (mark 50%), and 24 of 27 go the right way. This missed our marks. A search with twice the effort, from another seed, found a lower form, by over 0.02 J/m², in 3 of 34 films with an ending or moved ions that keep their phase. The largest gain was 0.09 J/m², or 8% of their mean surface energy. The records give the forms so found, but a film with no such start may have missed as much. With hydrogen on the faces, the levels depend on which of several nearly tied arrangements is lowest. In 33 of our first 94 watered films with several forms, those within 0.1 eV of each other differed by over 0.5 eV in the vacuum's step, and by up to 1.9 eV, or 30% of an ionisation energy. One-shot gaps are wider than self-consistent ones by 10% in TiO2, 32% in CeO2, and within 5% of them in our other compounds that had both."], "members": [{"member": "n = 1", "note": "The bare film that its change counts from is only metastable, 0.36 J/m² over one that has left the phase, in r²SCAN+rVV10.", "r²SCAN+rVV10": 6.97, "one-shot HSE06": 7.73, "HSE06": 7.76}, {"member": "n = 2", "note": "The bare film that its change counts from is only metastable, 0.36 J/m² over one that has left the phase, in r²SCAN+rVV10.", "r²SCAN+rVV10": 7.34, "one-shot HSE06": 8.1, "HSE06": 8.14}, {"member": "n = 3", "note": "The bare film that its change counts from is only metastable, 0.36 J/m² over one that has left the phase, in r²SCAN+rVV10. Some of its molecules are on no cation, and its levels depend on how those are turned, so they aren't compared."}, {"member": "n = 4", "note": "The bare film that its change counts from is only metastable, 0.36 J/m² over one that has left the phase, in r²SCAN+rVV10. Some of its molecules are on no cation, and its levels depend on how those are turned, so they aren't compared."}], "agreement": {"margin": 0.05, "all methods": {"on_each_member's_sign": {"agree": 2, "disagree": 0}, "on_each_pair's_order": {"agree": 1, "disagree": 0}}, "one-shot HSE06 against r²SCAN+rVV10": {"on_each_member's_sign": {"agree": 2, "disagree": 0}, "on_each_pair's_order": {"agree": 1, "disagree": 0}, "mean_difference": 0.76, "mean_absolute_difference_as_percent_of_the_mean_size": 10.6, "mean_absolute_difference_in_changes_between_members_as_percent_of_their_mean_size": 0.0}, "HSE06 against r²SCAN+rVV10": {"on_each_member's_sign": {"agree": 2, "disagree": 0}, "on_each_pair's_order": {"agree": 1, "disagree": 0}, "mean_difference": 0.795, "mean_absolute_difference_as_percent_of_the_mean_size": 11.1, "mean_absolute_difference_in_changes_between_members_as_percent_of_their_mean_size": 2.7}}}, {"quantity": "the energy of the change from the bare film, against free H2O at 0 K, in eV for each (H2O taken up)", "methods_and_checks": ["Single points, in VASP unless another code is named, on r²SCAN+rVV10 structures that the learned potential PET-MAD searched, at 0 K with static nuclei. One-shot HSE06 is HSE06's energy and levels on r²SCAN+rVV10's orbitals, without self-consistency. r²SCAN+rVV10's adsorption energies of water, with no vibrations, against 10 heats measured on oxides' powders: 39% off on average (our mark is 25%), and 10 are too large in size; the changes between them are 59% off (mark 50%), and 26 of 33 go the right way. This missed our marks. r²SCAN+rVV10's adsorption energies of water and ammonia, with no vibrations, against 6 from thermal desorption off single faces of TiO2 and MgO: 24% off on average (our mark is 25%), and 5 are too large in size; the changes between them are 40% off (mark 50%), and 6 of 6 go the right way. This met our marks. r²SCAN+rVV10's surface energies with water, against 7 measured on powders: 62% off on average (our mark is 25%), and 0 are too large in size; the changes between them are 92% off (mark 50%), and 13 of 17 go the right way. This missed our marks. A search with twice the effort, from another seed, found a lower form, by over 0.02 J/m², in 3 of 34 films with an ending or moved ions that keep their phase. The largest gain was 0.09 J/m², or 8% of their mean surface energy. The records give the forms so found, but a film with no such start may have missed as much."], "members": [{"member": "n = 1", "note": "The bare film that its change counts from is only metastable, 0.36 J/m² over one that has left the phase, in r²SCAN+rVV10.", "r²SCAN+rVV10": -2.034, "r²SCAN": -1.889, "PBEsol": -1.823, "LDA": -2.227, "one-shot HSE06": -1.732, "HSE06": -1.732}, {"member": "n = 2", "note": "The bare film that its change counts from is only metastable, 0.36 J/m² over one that has left the phase, in r²SCAN+rVV10.", "r²SCAN+rVV10": -1.924, "r²SCAN": -1.758, "PBEsol": -1.64, "LDA": -2.061, "one-shot HSE06": -1.558, "HSE06": -1.558}, {"member": "n = 3", "note": "The bare film that its change counts from is only metastable, 0.36 J/m² over one that has left the phase, in r²SCAN+rVV10. Some of its molecules are on no cation, and its levels depend on how those are turned, so they aren't compared.", "r²SCAN+rVV10": -1.513, "r²SCAN": -1.364, "PBEsol": -1.313, "LDA": -1.695, "one-shot HSE06": -1.188, "HSE06": -1.191}, {"member": "n = 4", "note": "The bare film that its change counts from is only metastable, 0.36 J/m² over one that has left the phase, in r²SCAN+rVV10. Some of its molecules are on no cation, and its levels depend on how those are turned, so they aren't compared.", "r²SCAN+rVV10": -1.338, "r²SCAN": -1.195, "PBEsol": -1.194, "LDA": -1.59, "one-shot HSE06": -1.026, "HSE06": -1.03}], "agreement": {"margin": 0.03, "all methods": {"on_each_member's_sign": {"agree": 4, "disagree": 0}, "on_each_pair's_order": {"agree": 6, "disagree": 0}}, "r²SCAN against r²SCAN+rVV10": {"on_each_member's_sign": {"agree": 4, "disagree": 0}, "on_each_pair's_order": {"agree": 6, "disagree": 0}, "mean_difference": 0.151, "mean_absolute_difference_as_percent_of_the_mean_size": 8.9, "mean_absolute_difference_in_changes_between_members_as_percent_of_their_mean_size": 2.9}, "PBEsol against r²SCAN+rVV10": {"on_each_member's_sign": {"agree": 4, "disagree": 0}, "on_each_pair's_order": {"agree": 6, "disagree": 0}, "mean_difference": 0.21, "mean_absolute_difference_as_percent_of_the_mean_size": 12.3, "mean_absolute_difference_in_changes_between_members_as_percent_of_their_mean_size": 17.2}, "LDA against r²SCAN+rVV10": {"on_each_member's_sign": {"agree": 4, "disagree": 0}, "on_each_pair's_order": {"agree": 6, "disagree": 0}, "mean_difference": -0.191, "mean_absolute_difference_as_percent_of_the_mean_size": 11.2, "mean_absolute_difference_in_changes_between_members_as_percent_of_their_mean_size": 14.2}, "one-shot HSE06 against r²SCAN+rVV10": {"on_each_member's_sign": {"agree": 4, "disagree": 0}, "on_each_pair's_order": {"agree": 6, "disagree": 0}, "mean_difference": 0.326, "mean_absolute_difference_as_percent_of_the_mean_size": 19.2, "mean_absolute_difference_in_changes_between_members_as_percent_of_their_mean_size": 8.2}, "HSE06 against r²SCAN+rVV10": {"on_each_member's_sign": {"agree": 4, "disagree": 0}, "on_each_pair's_order": {"agree": 6, "disagree": 0}, "mean_difference": 0.324, "mean_absolute_difference_as_percent_of_the_mean_size": 19.1, "mean_absolute_difference_in_changes_between_members_as_percent_of_their_mean_size": 8.2}}}, {"quantity": "the mean surface stress, in N/m", "methods_and_checks": ["Single points, in VASP unless another code is named, on r²SCAN+rVV10 structures that the learned potential PET-MAD searched, at 0 K with static nuclei. One-shot HSE06 is HSE06's energy and levels on r²SCAN+rVV10's orbitals, without self-consistency. It hasn't been checked against measurements. A search with twice the effort, from another seed, found a lower form, by over 0.02 J/m², in 3 of 34 films with an ending or moved ions that keep their phase. The largest gain was 0.09 J/m², or 8% of their mean surface energy. The records give the forms so found, but a film with no such start may have missed as much."], "members": [{"member": "n = 1", "note": "The bare film that its change counts from is only metastable, 0.36 J/m² over one that has left the phase, in r²SCAN+rVV10.", "r²SCAN+rVV10": -1.19}, {"member": "n = 2", "note": "The bare film that its change counts from is only metastable, 0.36 J/m² over one that has left the phase, in r²SCAN+rVV10.", "r²SCAN+rVV10": -1.57}, {"member": "n = 3", "note": "The bare film that its change counts from is only metastable, 0.36 J/m² over one that has left the phase, in r²SCAN+rVV10. Some of its molecules are on no cation, and its levels depend on how those are turned, so they aren't compared.", "r²SCAN+rVV10": -1.4}, {"member": "n = 4", "note": "The bare film that its change counts from is only metastable, 0.36 J/m² over one that has left the phase, in r²SCAN+rVV10. Some of its molecules are on no cation, and its levels depend on how those are turned, so they aren't compared.", "r²SCAN+rVV10": -2.46}]}]}